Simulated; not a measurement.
{"formula": "SmCuSb2", "space_group": "P4/nmm", "property": "relaxed structure and formation energy", "method": {"name": "r²SCAN", "program": "our DFT code", "known_error": "On compounds of trivalent lanthanides with 4f in the core in our tests, it missed measured volumes by 1.5% and five formation enthalpies by 0.1 eV per atom on average. Its competing phases and elements may have used one too. Put on one zero, their energies agreed within 0.13 meV per atom in nine of ten, but about one magnetic run in fifty ended in another state."}, "notes": ["A learned potential took the relaxation's first steps, and DFT finished it. No distortion of lower symmetry was looked for, except any that an order of spins or orbitals brings, so the crystal may be unstable against one.", "The values with spin–orbit coupling rest on a further run, with no atom moved. All the others leave it out. The coupling's change in the states at the Fermi level is from a coarse mesh of k-points, which in our tests left it up to 0.06 per eV per atom off.", "The hull is built from a list of measured and predicted phases of these elements, in the same method. Most of those were relaxed by a learned potential and then loosely by DFT, which in a few left the potential's cell as it was.", "The states at the Fermi level are averaged over about 0.1 eV.", "A label such as Sb1 counts that element's sites, in the structure's order.", "Sm is calculated as trivalent, with its 4f electrons held in the core, so their moment and levels are left out. Its PAW file is pslibrary's, regenerated with an added f projector that was set by agreement with VASP.", "Holding 4f in the core leaves false steps in formation energy from one lanthanide to the next. The energy above the hull mostly cancels these steps. A frozen 4f shell overstates the lanthanides' contraction. In our r²SCAN tests against measured cells, insulators' volumes were typically 2% too large with Pr or Nd and 1 to 2% too small with Dy to Tm, against 0.5% too large with Y, La or Lu.", "Its values with spin–orbit coupling are our DFT code's without it, plus the changes that VASP finds in r²SCAN, since our DFT code can't add it with our PAW files that hold 4f electrons in the core."], "caution": "Some of these results are doubtful; see the notes after them.", "structure": {"origin_choice": 2, "cell": {"a": 4.29, "c": 10.218}, "sites": [["Sm", "2c", 0.25, 0.25, 0.2519], ["Cu", "2a", 0.75, 0.25, 0], ["Sb", "2b", 0.75, 0.25, 0.5], ["Sb", "2c", 0.25, 0.25, 0.8472]], "relaxed_in": "r²SCAN", "before_relaxation": {"source": "a calculated one from the Materials Project", "space_group": "P4/nmm", "origin_choice": 2, "cell": {"a": 4.332, "c": 10.043}, "sites": [["Sm", "2c", 0.25, 0.25, 0.2517], ["Cu", "2a", 0.75, 0.25, 0], ["Sb", "2b", 0.75, 0.25, 0.5], ["Sb", "2c", 0.25, 0.25, 0.8482]]}}, "values": {"formation_energy_eV_per_atom": -0.759, "energy_above_hull_meV_per_atom": 0, "band_gap_eV": 0.0, "states_at_fermi_level_per_eV_per_atom": 0.29, "unenhanced_sommerfeld_coefficient_mJ_per_K2_per_mol_of_atoms": 0.69, "density_g_per_cm3": 8.08, "volume_Å3_per_atom": 23.51, "magnetic_order_without_4f_moments": "none", "formation_energy_with_spin_orbit_eV_per_atom": -0.756, "band_gap_with_spin_orbit_eV": 0.0, "states_at_fermi_level_with_spin_orbit_per_eV_per_atom": 0.3, "dimensions_of_bonding": 3, "is_polar": false, "nearest_neighbours_Å": {"Cu–Sb": 2.65, "Sb–Sb": 3.03, "Sm–Sb": 3.2}, "neighbours": {"Sm": "8 Sb (4 at 3.20 and 4 at 3.32 Å) and 4 Cu at 3.35 Å [distorted cuboctahedron]", "Cu": "4 Sb at 2.65 Å, 4 Cu at 3.03 Å and 4 Sm at 3.35 Å", "Sb1": "4 Sb at 3.03 Å and 4 Sm at 3.32 Å", "Sb2": "4 Cu at 2.65 Å and 4 Sm at 3.20 Å"}, "lowest_mixture_of_other_formulas": [{"formula": "Sm4Cu3Sb8", "space_group": "I-42m", "share_of_atoms": 0.938, "formation_energy_eV_per_atom": -0.802, "structure_is_by_analogy": true}, {"formula": "Cu", "share_of_atoms": 0.062}], "energy_above_that_mixture_meV_per_atom": -8}, "notes_on_the_results": {"notes": ["The formation energy is relative to rhombohedral Sm, fcc Cu and rhombohedral Sb.", "Learned potentials relaxed some other structures of this formula and put them higher, and DFT didn't calculate them, so one may still be lower. The nearest is in space group I4/mmm, and is estimated to lie about 20 meV per atom higher.", "The relaxed crystal is itself among the listed phases, one from the Materials Project, and the Materials Project or the COD lists a sample in its space group.", "No lower state came from starting with parallel spins.", "Its electrons could fill whole bands, but these overlap the next by at least 0.73 eV."]}, "run_times": {"relaxation_and_ground_state": ["The learned potential PET-OMat, first guess at the structure, which DFT may not use (8 atoms): 9 s on 4 vCPUs (AMD EPYC).", "Our DFT code, r²SCAN single point, 5 runs (8 atoms): from 8 s (192 k-points, light settings) to 14 s (486 k-points) on 4 vCPUs (AMD EPYC), summing to 58 s.", "Our DFT code, r²SCAN relaxation (8 atoms, 196 k-points, 5 steps): 24 s on 4 vCPUs (AMD EPYC).", "Our DFT code, r²SCAN relaxation (8 atoms, 486 k-points, 5 steps): 11 s on 16 vCPUs (AMD EPYC).", "Our DFT code, r²SCAN single point with band energies (8 atoms, 256 k-points, bands at 126 k-points): 20 s on 4 vCPUs (AMD EPYC)."]}}